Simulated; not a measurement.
{"formula": "C14H20CoSi2", "space_group": "P2_1", "property": "electric field gradients and quadrupole couplings", "method": {"name": "r²SCAN+rVV10", "program": "dft", "known_error": "In our tests on 74 crystals, none a known magnet or with a U, 83 quadrupole couplings lay typically 10% from the measured ones, but small ones can be far off, and in four salts with nearly degenerate d orbitals Fe's Mössbauer splittings were mostly 1.6 to 3 times too large."}, "notes": ["The gradients are for atoms at rest. Vzz is the tensor's principal value of largest size. A coupling is the size of eQVzz/h, for the isotope's tabulated quadrupole moment Q (Stone, IAEA, INDC(NDS)-0833, 2021). A site's number counts its element's sites in the structure's order.", "The gradients are those of the magnetic state, whose order, uneven filling of the orbitals or slight distortion can give a site a gradient or an asymmetry that the structure's symmetry forbids. Where it makes a site's atoms differ, the largest is given. An NQR line leaves out the hyperfine field of that order, which would split it.", "Our tests had no ²H. Where water or a CH₃, NH₃ or NH₄ group turns, a measured coupling is an average, and can be far smaller.", "The remaining notes are on the crystal's structure and ground state.", "Without a U, the gap in r²SCAN+rVV10 of a compound with moments on an open d shell can be several times too narrow.", "r²SCAN+rVV10 can choose the wrong magnetic order, or give one to a crystal that really has none."], "caution": "Some of these results are doubtful; see the notes after them.", "structure": {"cell": {"a": 8.122, "b": 10.163, "c": 8.414, "beta": 89.96}, "sites": [["Co", "2a", 0.2085, -0.0001, 0.0923], ["Si", "2a", 0.1965, 0.0798, 0.7041], ["Si", "2a", 0.4081, 0.9228, 0.755], ["C", "2a", 0.0134, 0.5237, 0.0199], ["C", "2a", 0.0309, 0.5598, 0.8556], ["C", "2a", 0.0397, 0.0057, 0.567], ["C", "2a", 0.08, 0.164, 0.1739], ["C", "2a", 0.1005, 0.1101, 0.9027], ["C", "2a", 0.1658, 0.1907, 0.0275], ["C", "2a", 0.2695, 0.2403, 0.6202], ["C", "2a", 0.2795, 0.8093, 0.0504], ["C", "2a", 0.2797, 0.8334, 0.2187], ["C", "2a", 0.3619, 0.7628, 0.6519], ["C", "2a", 0.3803, 0.4813, 0.2993], ["C", "2a", 0.3986, 0.8919, 0.9738], ["C", "2a", 0.3914, 0.9369, 0.2481], ["C", "2a", 0.4591, 0.9764, 0.0972], ["H", "2a", 0.0093, 0.4139, 0.3849], ["H", "2a", 0.0644, 0.5721, 0.4528], ["H", "2a", 0.0788, 0.4439, 0.0765], ["H", "2a", 0.0954, 0.9836, 0.4516], ["H", "2a", 0.1112, 0.5128, 0.7703], ["H", "2a", 0.1017, 0.211, 0.2872], ["H", "2a", 0.1653, 0.3073, 0.6039], ["H", "2a", 0.201, 0.7385, -0.0084], ["H", "2a", 0.2035, 0.7831, 0.3046], ["H", "2a", 0.2381, 0.728, 0.6806], ["H", "2a", 0.2638, 0.2622, 0.0138], ["H", "2a", 0.2897, 0.4037, 0.278], ["H", "2a", 0.329, 0.2268, 0.5049], ["H", "2a", 0.3586, 0.2883, 0.6983], ["H", "2a", 0.3447, 0.5671, 0.2289], ["H", "2a", 0.3713, 0.7723, 0.5231], ["H", "2a", 0.3716, 0.5088, 0.4246], ["H", "2a", 0.419, 0.9808, 0.362], ["H", "2a", 0.4495, 0.6874, 0.6898], ["H", "2a", 0.4548, 0.5566, 0.9198]], "relaxed_in": "r²SCAN+rVV10", "starting_structure": "a measured one from the Crystallography Open Database"}, "values": {"sites": {"Co": {"Vzz_1e21_V_per_m2": -13.6, "asymmetry": 0.66, "Vzz_axis": "at 77° to its shortest bond (to C)", "isotope": "59Co", "quadrupole_coupling_size_MHz": 138, "highest_NQR_line_MHz": 28.2}, "Si1": {"Vzz_1e21_V_per_m2": 1.22, "asymmetry": 0.41}, "Si2": {"Vzz_1e21_V_per_m2": 1.19, "asymmetry": 0.37}, "C1": {"Vzz_1e21_V_per_m2": 2.4, "asymmetry": 0.26}, "C2": {"Vzz_1e21_V_per_m2": 1.98, "asymmetry": 0.16}, "C3": {"Vzz_1e21_V_per_m2": -1.03, "asymmetry": 0.25}, "C4": {"Vzz_1e21_V_per_m2": 1.86, "asymmetry": 0.15}, "C5": {"Vzz_1e21_V_per_m2": 2.11, "asymmetry": 0.88}, "C6": {"Vzz_1e21_V_per_m2": 2.28, "asymmetry": 0.27}, "C7": {"Vzz_1e21_V_per_m2": -0.99, "asymmetry": 0.19}, "C8": {"Vzz_1e21_V_per_m2": 2.54, "asymmetry": 0.32}, "C9": {"Vzz_1e21_V_per_m2": 1.95, "asymmetry": 0.13}, "C10": {"Vzz_1e21_V_per_m2": -0.96, "asymmetry": 0.21}, "C11": {"Vzz_1e21_V_per_m2": -1.02, "asymmetry": 0.21}, "C12": {"Vzz_1e21_V_per_m2": 2.11, "asymmetry": 0.86}, "C13": {"Vzz_1e21_V_per_m2": 1.84, "asymmetry": 0.17}, "C14": {"Vzz_1e21_V_per_m2": 2.31, "asymmetry": 0.25}, "H1": {"Vzz_1e21_V_per_m2": 2.91, "asymmetry": 0.03, "isotope": "2H", "quadrupole_coupling_size_MHz": 0.201, "highest_NQR_line_MHz": 0.152}, "H2": {"Vzz_1e21_V_per_m2": 2.85, "asymmetry": 0.03, "isotope": "2H", "quadrupole_coupling_size_MHz": 0.197, "highest_NQR_line_MHz": 0.149}, "H3": {"Vzz_1e21_V_per_m2": 2.97, "asymmetry": 0.06, "isotope": "2H", "quadrupole_coupling_size_MHz": 0.205, "highest_NQR_line_MHz": 0.157}, "H4": {"Vzz_1e21_V_per_m2": 2.81, "asymmetry": 0.03, "isotope": "2H", "quadrupole_coupling_size_MHz": 0.194, "highest_NQR_line_MHz": 0.147}, "H5": {"Vzz_1e21_V_per_m2": 2.98, "asymmetry": 0.06, "isotope": "2H", "quadrupole_coupling_size_MHz": 0.206, "highest_NQR_line_MHz": 0.157}, "H6": {"Vzz_1e21_V_per_m2": 2.99, "asymmetry": 0.06, "isotope": "2H", "quadrupole_coupling_size_MHz": 0.206, "highest_NQR_line_MHz": 0.158}, "H7": {"Vzz_1e21_V_per_m2": 2.84, "asymmetry": 0.03, "isotope": "2H", "quadrupole_coupling_size_MHz": 0.196, "highest_NQR_line_MHz": 0.149}, "H8": {"Vzz_1e21_V_per_m2": 2.9, "asymmetry": 0.05, "isotope": "2H", "quadrupole_coupling_size_MHz": 0.2, "highest_NQR_line_MHz": 0.153}, "H9": {"Vzz_1e21_V_per_m2": 2.99, "asymmetry": 0.06, "isotope": "2H", "quadrupole_coupling_size_MHz": 0.207, "highest_NQR_line_MHz": 0.158}, "H10": {"Vzz_1e21_V_per_m2": 2.86, "asymmetry": 0.03, "isotope": "2H", "quadrupole_coupling_size_MHz": 0.197, "highest_NQR_line_MHz": 0.15}, "H11": {"Vzz_1e21_V_per_m2": 2.88, "asymmetry": 0.06, "isotope": "2H", "quadrupole_coupling_size_MHz": 0.199, "highest_NQR_line_MHz": 0.152}, "H12": {"Vzz_1e21_V_per_m2": 2.89, "asymmetry": 0.03, "isotope": "2H", "quadrupole_coupling_size_MHz": 0.2, "highest_NQR_line_MHz": 0.151}, "H13": {"Vzz_1e21_V_per_m2": 2.88, "asymmetry": 0.03, "isotope": "2H", "quadrupole_coupling_size_MHz": 0.199, "highest_NQR_line_MHz": 0.151}, "H14": {"Vzz_1e21_V_per_m2": 2.83, "asymmetry": 0.03, "isotope": "2H", "quadrupole_coupling_size_MHz": 0.195, "highest_NQR_line_MHz": 0.148}, "H15": {"Vzz_1e21_V_per_m2": 2.84, "asymmetry": 0.03, "isotope": "2H", "quadrupole_coupling_size_MHz": 0.196, "highest_NQR_line_MHz": 0.149}, "H16": {"Vzz_1e21_V_per_m2": 2.87, "asymmetry": 0.03, "isotope": "2H", "quadrupole_coupling_size_MHz": 0.198, "highest_NQR_line_MHz": 0.15}, "H17": {"Vzz_1e21_V_per_m2": 2.86, "asymmetry": 0.02, "isotope": "2H", "quadrupole_coupling_size_MHz": 0.198, "highest_NQR_line_MHz": 0.149}, "H18": {"Vzz_1e21_V_per_m2": 2.99, "asymmetry": 0.06, "isotope": "2H", "quadrupole_coupling_size_MHz": 0.207, "highest_NQR_line_MHz": 0.158}, "H19": {"Vzz_1e21_V_per_m2": 2.86, "asymmetry": 0.04, "isotope": "2H", "quadrupole_coupling_size_MHz": 0.198, "highest_NQR_line_MHz": 0.15}, "H20": {"Vzz_1e21_V_per_m2": 2.92, "asymmetry": 0.06, "isotope": "2H", "quadrupole_coupling_size_MHz": 0.202, "highest_NQR_line_MHz": 0.154}}}, "ground_state": {"method": "r²SCAN+rVV10", "program": "dft", "energy_above_hull_meV_per_atom": 170, "magnetic_order": "ferromagnetic", "kind_of_order_is_decided_in_this_method": false}, "notes_on_the_results": {"notes": ["By Löwdin's projections, Co's d orbitals hold 7.74 electrons, and dxy + dx²−y² − (dxz + dyz)/2 − dz² is −0.51, with z along the axis of Vzz. These counts move charge from anions to cations, so they compare only between sites with like neighbours, and to about 0.03 electron. A positive imbalance makes Vzz more positive, but uneven p orbitals, which aren't counted, often outweigh it.", "Where the asymmetry is near 1, Vzz's sign and axis say little.", "The remaining notes are on the crystal's structure and ground state.", "The magnetic order is undecided, since the lowest states are too close to rank with confidence.", "The gap depends on the order: in r²SCAN+rVV10 and on the same k-points, another state, with opposed spins and no net moment, has a gap that is 0.08 eV wider."]}, "run_times": {"this_property": ["r²SCAN+rVV10 single point with electric field gradients (74 atoms, 60 k-points, spin-polarised): 1.7 min on 16 vCPUs (AMD EPYC).", "r²SCAN+rVV10 single point (74 atoms, 60 k-points, spin-polarised): 2.3 min on 16 vCPUs (AMD EPYC).", "Together these used 64 vCPU-minutes."]}}